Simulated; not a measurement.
{"formula": "Ba3Hf2TiO9", "space_group": "P-3m1", "property": "lattice thermal conductivity", "of": {"temperature_K": 300}, "method": {"name": "the phonons' Boltzmann equation with three-phonon, four-phonon and isotope scattering, and wave-like tunnelling between branches, on forces from r²SCAN", "program": "The DFT code, phono3py 4.13 and FourPhonon 1.3, with our own scripts for the force constants", "known_error": "In our test of r²SCAN near 300 K on 44 crystals that are bonded in three dimensions, it lay typically 13% above single crystals' measured values and 50% above polycrystals', and one in ten was off by a factor of 2."}, "notes": ["Hf and Ti are ordered here on sites with like surroundings, over which a real sample may mix them at random. The conductivity is the ordered model's. Scattering by disorder is left out, so the disordered alloy's may be several times lower, above all where it mixes unlike masses.", "The conductivity is a mean over directions, for the perfect lattice as it is at 0 K, whether or not that survives to this temperature.", "The force constants were fitted to the forces in 84 randomly displaced supercells, with Born charges found by perturbation theory with r²SCAN.", "The strongest bonds set the cubic forces' share, which says little of a loosely held atom.", "The carriers' medians are weighted by the heat that each mode carries, and that of the free path needn't be the product of the other two. These medians follow whichever modes still carry the heat, so more scattering can raise them.", "Branches are counted from the lowest at each wavevector.", "The phonons' mesh has 567 wavevectors, and a listed mode's share of the heat is that of all its equivalent wavevectors together. The modes nearest Γ also stand for the longer waves that the mesh misses, so their shares, and those of the lowest frequencies, depend on the mesh.", "Tunnelling between branches is in the conductivity, and is left out of the shares of the heat and of the medians.", "An element's sites are numbered in the order in which the structure lists them.", "Wavevectors q are in the reciprocal axes of the conventional cell.", "The values leave out spin–orbit coupling.", "The remaining notes are on the crystal's structure and ground state.", "In a wide-gap oxide of Ti, V, Nb, Ta, Mo or W, the gap in r²SCAN is typically 0 to 15% below the measured edge of absorption, by our tests."], "values": {"conductivity_W_per_m_K": 6.0, "conductivity_by_axis_W_per_m_K": {"a": 5.9, "b": 5.9, "c": 6.2}, "isotopically_pure_conductivity_W_per_m_K": 6.0, "conductivity_in_100_nm_grains_W_per_m_K": 4.4, "conductivity_by_axis_within_one_100_nm_grain_W_per_m_K": {"a": 4.4, "b": 4.4, "c": 4.5}, "frequency_below_which_heat_is_carried_in_100_nm_grains_cm-1": {"50%": 109, "90%": 282}, "percent_of_heat_by_the_lowest_three_branches_in_100_nm_grains": 42, "lattice_thermal_diffusivity_mm2_per_s": 2.4, "isochoric_heat_capacity_MJ_per_m3_K": 2.46, "heat_carriers": {"median_free_path_nm": 15, "median_speed_km_per_s": 2.7, "median_lifetime_ps": 6.9, "percent_of_heat_capacity_that_carries_half_the_heat": 1.5}, "frequency_below_which_heat_is_carried_cm-1": {"50%": 77, "90%": 251}, "percent_of_heat_by_frequency_cm-1": {"0 to 50": 32, "50 to 100": 28, "100 to 150": 16, "150 to 200": 8, "200 to 250": 6, "250 to 300": 4, "300 to 350": 3, "over 350": 3}, "percent_of_heat_by_branch": {"1": 16, "2": 18, "3": 22, "4": 2, "5": 1, "6": 1, "7 to 45": 39}, "modes_that_carry_the_most_heat": [{"branch": 3, "at": "q = (1/9, 0, 0)", "equivalent_wavevectors": 6, "frequency_cm-1": 47, "speed_km_per_s": 6.1, "lifetime_ps": 29, "percent_of_heat": 7.6}, {"branch": 3, "at": "q = (0, 0, 1/7)", "equivalent_wavevectors": 2, "frequency_cm-1": 42, "speed_km_per_s": 6.2, "lifetime_ps": 49, "percent_of_heat": 4.3}, {"branch": 3, "at": "q = (1/9, 0, 1/7)", "equivalent_wavevectors": 6, "frequency_cm-1": 62, "speed_km_per_s": 5.7, "lifetime_ps": 19, "percent_of_heat": 3.6}, {"branch": 1, "at": "q = (1/9, 0, 0)", "equivalent_wavevectors": 6, "frequency_cm-1": 27, "speed_km_per_s": 3.4, "lifetime_ps": 39, "percent_of_heat": 3.2}, {"branch": 2, "at": "q = (0, 1/9, 1/7)", "equivalent_wavevectors": 6, "frequency_cm-1": 35, "speed_km_per_s": 3.2, "lifetime_ps": 39, "percent_of_heat": 2.5}, {"branch": 1, "at": "q = (0, 1/9, 1/7)", "equivalent_wavevectors": 6, "frequency_cm-1": 35, "speed_km_per_s": 3.2, "lifetime_ps": 38, "percent_of_heat": 2.4}, {"branch": 3, "at": "q = (0, 1/9, 1/7)", "equivalent_wavevectors": 6, "frequency_cm-1": 62, "speed_km_per_s": 5.6, "lifetime_ps": 12, "percent_of_heat": 2.3}, {"branch": 2, "at": "q = (1/9, 0, 0)", "equivalent_wavevectors": 6, "frequency_cm-1": 27, "speed_km_per_s": 3.4, "lifetime_ps": 28, "percent_of_heat": 2.2}], "heat_capacity_weighted_anharmonic_linewidth_percent_of_frequency": 2.2, "cubic_forces_at_classical_thermal_displacements_percent_of_harmonic": 13, "four_phonon_percent_of_heat_carrying_phonons_scattering": 9, "tunnelling_percent_of_conductivity": 9}, "structure": {"cell": {"a": 5.816, "c": 7.128}, "sites": [["Ba", "1a", 0, 0, 0], ["Ba", "2d", "1/3", "2/3", 0.3363], ["Hf", "2d", "1/3", "2/3", 0.8284], ["Ti", "1b", 0, 0, 0.5], ["O", "3e", 0.5, 0, 0], ["O", "6i", 0.162, 0.838, 0.6606]], "relaxed_in": "r²SCAN", "starting_structure": "a calculated one from the Alexandria database"}, "ground_state": {"method": "r²SCAN", "program": "dft", "energy_above_hull_meV_per_atom": 5, "magnetic_order": "none"}, "notes_on_the_results": {"notes": ["The conductivity would be 9% higher without four-phonon scattering, and unchanged in the relaxation-time approximation.", "Our own correction for the longest sound waves, which phono3py's mesh samples poorly, gives 12% of the conductivity.", "The grains' walls are taken to scatter every phonon. The conductivity in grains includes 0.57 W/(m K) of tunnelling, which was calculated again with the walls' scattering added to the modes' widths. The values by axis within one grain include tunnelling.", "Tunnelling isn't calculated again for the mean values without four-phonon scattering and with one isotope of each element, but is held at 0.56 W/(m K).", "By the fitted force constants, the lowest optical mode at Γ is 91 cm⁻¹, moving the atoms mostly along c, with 91% of its kinetic energy on Ba (78% on Ba1 and 13% on Ba2); and the lowest mode of the waves that double the cell, at A, is 68 cm⁻¹, moving the atoms mostly perpendicular to c, with 57% of its kinetic energy on Ba (34% on Ba1 and 23% on Ba2) and 37% on Hf. A mode can be low because its atoms are heavy, so these shares needn't show which atom is held most loosely.", "A separate calculation of its harmonic spectrum, by frozen waves, found no imaginary mode at its own wavevectors."]}, "run_times": {"this_property": ["Drawing of randomly displaced supercells: 2 s on 4 vCPUs (AMD EPYC).", "r²SCAN single point, 72 runs: from 7 s (60 atoms, 6 k-points) to 29 s (75 atoms, 4 k-points) on 16 vCPUs, summing to 17 min.", "r²SCAN single point, 16 runs (45 atoms): from 13 s (6 k-points) to 32 s (2×2×2 k-mesh) on 4 vCPUs (AMD EPYC), summing to 6.5 min.", "r²SCAN DFPT permittivity and Born charges with their ground state (15 atoms, 4×4×4 k-mesh, further k-points of its own for the field's response): 18 s on 16 vCPUs (AMD EPYC).", "phono3py and FourPhonon, phonon Boltzmann transport with three-phonon scattering and randomly sampled four-phonon processes, after a fit of force constants to given forces (15 atoms, 567 three-phonon q-points): 5.8 min on 16 vCPUs (AMD EPYC).", "Together these used 6.5 vCPU-hours."]}}